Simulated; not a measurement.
{"formula": "C8H14Cl2Cu2N4S2", "space_group": "P2_1/c", "property": "refractive index and optical absorption", "method": {"name": "r²SCAN+rVV10 by independent particles, moved to HSE06's gap, without excitons, local fields, phonons or spin–orbit coupling", "program": "dft", "known_error": "In our tests on 54 crystals with direct gaps over 1.2 eV, it missed the refractive index measured below the gap by 3% on average, while Abbe numbers were about a quarter too high, and absorption near the edge was often only half the measured."}, "notes": ["Local fields would lower the index and the absorption most for light polarised perpendicular to its chains.", "The onsets share the error of HSE06's gap. In our tests on 80 compounds of Cu or Ag, HSE06 missed the measured gap by 0.35 eV on average, and was usually too narrow.", "Coordinates of k are in the reciprocal axes of the conventional cell.", "The remaining notes are on the crystal's structure and ground state.", "r²SCAN binds monovalent Cu in halides too weakly against divalent Cu and the metal, by 0.3 to 0.5 eV for each Cu atom in our tests against measurement. So it makes the real CuCl, CuBr and CuI unstable, and halides with less Cu too stable.", "r²SCAN+rVV10 puts Cu's and Ag's filled d levels too high, so such a compound's gap is typically 0.6 to 1.1 eV too narrow, and can close."], "structure": {"cell": {"a": 7.798, "b": 10.694, "c": 11.12, "beta": 129.25}, "sites": [["Cu", "4e", 0.1748, 0.0508, 0.1132], ["C", "4e", 0.2059, 0.506, 0.3394], ["C", "4e", 0.2402, 0.5774, 0.2413], ["C", "4e", 0.3569, 0.5863, 0.899], ["C", "4e", 0.4851, 0.6055, 0.057], ["N", "4e", 0.1844, 0.1156, 0.822], ["N", "4e", 0.3692, 0.0196, 0.3398], ["H", "4e", 0.0934, 0.634, 0.1566], ["H", "4e", 0.1761, 0.1688, 0.8947], ["H", "4e", 0.197, 0.1588, 0.7456], ["H", "4e", 0.2694, 0.5142, 0.1789], ["H", "4e", 0.2429, 0.6576, 0.818], ["H", "4e", 0.3813, 0.6407, 0.3128], ["H", "4e", 0.4722, 0.6914, 0.1025], ["S", "4e", 0.1914, 0.5846, 0.4666], ["Cl", "4e", 0.251, 0.24, 0.5947]], "relaxed_in": "r²SCAN+rVV10", "starting_structure": "a measured one from the Crystallography Open Database"}, "values": {"refractive_index_at_long_wavelengths": 1.9, "electronic_permittivity": 3.61, "refractive_index_at_589_nm": 2.04, "refractive_index_at_589_nm_by_polarisation": {"at 19° from a": 1.9, "along b": 1.92, "at 20° from c": 2.29}, "birefringence_at_long_wavelengths": 0.252, "birefringence_at_589_nm": 0.392, "abbe_number": null, "onset_of_direct_absorption_at_1_per_μm_eV": 2.59, "onset_above_band_gap_eV": 0.0, "onset_of_direct_absorption_at_10_per_μm_eV": 2.59, "direct_absorption_at_589_nm_per_μm": 0, "efficiency_of_an_ideal_solar_cell_0.5_μm_thick_by_direct_absorption_percent": 8.9}, "ground_state": {"method": "r²SCAN+rVV10", "program": "dft", "energy_above_hull_meV_per_atom": 187, "magnetic_order": "none"}, "notes_on_the_results": {"notes": ["Every transition is moved up by 1.05 eV, which makes the least direct gap 2.59 eV, as in HSE06. That is also its band gap.", "The transition across r²SCAN+rVV10's least direct gap, at a point near k = (0.49, 0.27, 0.01), is weak: its Kane energy 2|p|²/m is 0.13 eV, as a mean over polarisations. Several states lie at each end, and the Kane energy is summed over those at one end. The first transition at that point whose mean Kane energy is 1 eV or more lies 2.80 eV higher. But absorption is strong just above that gap, so the transition across the least direct gap doesn't describe the edge.", "Some polarisation reaches 1 per μm at 2.59 eV, and at 2.71 eV all of them do, a spread of 0.12 eV. The first polarisation lies at 28° from c and the last along b, 90° apart.", "Up to 10 eV, the mean ε₂, smoothed by 0.1 eV, has 6 peaks, of which the lowest in energy and the most prominent are 2.1 at 2.7 eV, 4.1 at 3.7 eV, 2.2 at 5.5 eV and 2.8 at 6.2 eV.", "The mean index rises by 0.5168 from 656 to 486 nm, for an Abbe number of 2.0, which doesn't count, since the crystal absorbs at or near those wavelengths.", "Sunlight (AM1.5G) offers 5.2 mA/cm² above the band gap of 2.59 eV, of which a film 500 nm thick on a mirror, with no reflection at its front, absorbs 4.2. With only the radiative loss of a perfect absorber with that gap, a film's efficiency would be 8.9%."]}, "run_times": {"this_property": ["HSE06 single point with band energies (64 atoms, 16 k-points, bands at 7 k-points): 45 s on 32 vCPUs (AMD EPYC).", "r²SCAN+rVV10 single point with independent-particle optics (64 atoms, 24 k-points, 12-point k-mesh for the optics, 296 bands, k·p interpolation between the k-points): 48 s on 16 vCPUs (AMD EPYC).", "r²SCAN+rVV10 single point with independent-particle optics (64 atoms, 24 k-points, 1 k-point for the optics, 85 empty bands): 32 s on 16 vCPUs (AMD EPYC).", "Together these used 45 vCPU-minutes."]}}